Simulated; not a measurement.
{"formula": "Sr2Ca2Zn3Si5", "space_group": "P-6m2", "property": "orbital make-up of the electronic states", "method": {"name": "r²SCAN, with Löwdin's projections of the states", "program": "our DFT code", "known_error": "In our tests on 61 crystals, our DFT code and VASP agreed within 0.05 eV on a centre and 1 point on a share nine times in ten, but another choice of orbitals often changes a share by 10 to 60% of itself, and typically moves a centre by 0.1 eV, or by 0.3 for an early metal's d and 0.7 for a metal's p."}, "notes": ["Our DFT code projects the states on free atoms' orbitals, made orthogonal by Löwdin's method, and our own script averages over energy, so counts and shares are approximate.", "A shell's centre is the mean energy of the middle 80% of its filled states, over all its element's atoms, and its marks are the means around their 10% and 90% points. Its count includes its share of the bonds, so a formally empty shell has one too.", "In our tests against measurement (in arXiv:1505.05245 and arXiv:2007.11150), r²SCAN put the d states of Zn and Cd 1.6 to 3.2 eV too high.", "Energies are from the Fermi level, and states are counted down to −17 eV. A shell may have gaps between its marks, so its centre is a mean and needn't be a level. Weight in a distant band can pull a mark far out, and the centre too.", "Densities of states are of both spins, and are converged to about 5%, except beside narrow peaks and in dips. Those at the Fermi level are averaged over about 0.1 eV, so beside a steep edge they take in its tail.", "The rest of the states lies in shells that aren't named, such as most elements' outer s, or in no orbital, as between the atoms. Most metals' empty p shells aren't projected on, so their neighbours' counts and shares take in part of that weight.", "The empty d shells of Sr and Ca are projected on for the shares, and not for the counts.", "The d shells of Sr and Ca are wide enough to take in part of the neighbours' states, so their weight at the Fermi level can be too high."], "structure": {"cell": {"a": 4.187, "c": 17.548}, "sites": [["Sr", "2g", 0, 0, 0.3673], ["Ca", "2g", 0, 0, 0.1189], ["Zn", "1c", "1/3", "2/3", 0], ["Zn", "2i", "2/3", "1/3", 0.2375], ["Si", "1d", "1/3", "2/3", 0.5], ["Si", "1e", "2/3", "1/3", 0], ["Si", "1f", "2/3", "1/3", 0.5], ["Si", "2h", "1/3", "2/3", 0.2366]], "relaxed_in": "r²SCAN", "starting_structure": "a calculated one, made by putting other elements into a structure from the Materials Project or the Crystallography Open Database and relaxing it with the learned potential PET-OMat"}, "values": {"filled_shells": {"Zn 3d": {"electrons_per_atom": 10.0, "centre_eV": -7.68, "lower_mark_eV": -8.1, "upper_mark_eV": -7.3}, "Si 3p": {"electrons_per_atom": 3.9, "centre_eV": -2.6, "lower_mark_eV": -6.1, "upper_mark_eV": -0.8}}, "states_at_the_fermi_level_per_eV_per_atom": 0.21, "mean_states_per_eV_per_atom_in_ranges_from_the_fermi_level": {"−1.5 to 0 eV": 0.43, "−0.3 to 0 eV": 0.2, "0 to 0.3 eV": 0.27, "0 to 1.5 eV": 0.34}, "shares_at_the_fermi_level_percent": {"Si 3p": 44, "Sr 4d": 25, "Ca 3d": 5, "Zn 3d": 1, "the rest": 25}, "states_at_the_fermi_level_per_eV_per_atom_of_its_element": {"Sr 4d": 0.32, "Ca 3d": 0.066, "Zn 3d": 0.007, "Si 3p": 0.23}}, "ground_state": {"method": "r²SCAN", "program": "our DFT code", "energy_above_hull_meV_per_atom": 34, "magnetic_order": "none"}, "notes_on_the_results": {"notes": ["Within 1.5 eV of the Fermi level the density of states, per eV and atom and averaged over about 0.1 eV, is highest (0.74) at −1.00 eV. It stays above half of that from −2.83 to −0.68 eV, which reaches beyond those 1.5 eV. Within 1.5 eV of the Fermi level it is lowest (0.19) at −0.15 eV."]}, "run_times": {"this_property": ["Our DFT code, r²SCAN single point with density of states, 2 runs (12 atoms, 300 k-points, 1,296-point k-mesh for the density of states): 25 to 26 s each on 16 vCPUs (AMD EPYC).", "Of these, the runs added for the analysis of the shells (methods run: r²SCAN) used 6.9 vCPU-minutes.", "Of these, the runs added for the analysis of the Fermi level (methods run: r²SCAN) used 6.7 vCPU-minutes.", "A calculation may also rest on runs that weren't added for it."]}}